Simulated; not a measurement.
{"formula": "Li2PuMo2O10", "space_group": "P-1", "property": "orbital make-up of the electronic states", "method": {"name": "r²SCAN+U (U = 1 eV on Pu and 2.7 eV on Mo), with Löwdin's projections of the states", "program": "dft", "known_error": "We haven't tested it with a U on an f shell, and without a U another choice of orbitals often changes a share by 10 to 60% of itself, and typically moves a centre by 0.1 eV, or by 0.3 for an early metal's d and 0.7 for a metal's p."}, "notes": ["The DFT code projects the states on free atoms' orbitals, made orthogonal by Löwdin's method, and our own script averages over energy, so counts and shares are approximate.", "A shell's centre is the mean energy of the middle 80% of its filled states, over all its element's atoms, and its marks are the means around their 10% and 90% points. Its count includes its share of the bonds, so a formally empty shell has one too.", "What a shell has below the lowest energy that is counted, as in the 2s bands of N, O and F, is left out, so its count can be short.", "Energies are from the valence-band top, and states are counted down to −12 eV. A shell may have gaps between its marks, so its centre is a mean and needn't be a level. Weight in a distant band can pull a mark far out, and the centre too.", "The U lowers the filled states of the shell that it acts on and raises the empty ones, so these figures depend on its size.", "In reality the 5f states of Pu are much changed by spin–orbit coupling and by correlation, which are left out, so their figures are only a rough guide.", "The shares of the highest filled and the lowest empty state are means over any states that are degenerate with them. Those within 0.3 eV can differ, since a flatter band nearby can outweigh that state.", "The rest of the states lies in shells that aren't named, such as most elements' outer s, or in no orbital, as between the atoms. Most metals' empty p shells aren't projected on, so their neighbours' counts and shares take in part of that weight.", "The d shell of Pu is wide enough to take in part of the neighbours' states, so its weight in the filled states can be too high.", "The remaining notes are on the crystal's structure and ground state.", "With spin–orbit coupling a gap in r²SCAN+U is usually too narrow, so it needn't be nearer the real one than the gap without.", "r²SCAN+U can choose the wrong magnetic order, or give one to a crystal that really has none."], "caution": "The crystal's structure or ground state is in some doubt; see the notes after the results.", "structure": {"cell": {"a": 5.354, "b": 5.729, "c": 8.326, "alpha": 107.53, "beta": 100.7, "gamma": 104.6}, "sites": [["Li", "2i", 0.4761, 0.2174, 0.4358], ["Pu", "1a", 0, 0, 0], ["Mo", "2i", 0.0812, 0.3449, 0.6957], ["O", "2i", 0.0122, 0.6192, 0.8217], ["O", "2i", 0.2133, 0.2055, 0.8432], ["O", "2i", 0.2215, 0.8806, 0.455], ["O", "2i", 0.3091, 0.4436, 0.5838], ["O", "2i", 0.3013, 0.0475, 0.1518]], "relaxed_in": "r²SCAN+U (U = 1 eV on Pu and 2.7 eV on Mo)", "starting_structure": "a guess, made by putting other elements into another crystal's structure, and relaxing or resizing it with learned potentials"}, "values": {"filled_shells": {"Pu 6d": {"electrons_per_atom": 1.5, "centre_eV": -3.35, "lower_mark_eV": -4.3, "upper_mark_eV": -1.7}, "Pu 5f": {"electrons_per_atom": 4.8, "centre_eV": -1.63, "lower_mark_eV": -3.2, "upper_mark_eV": -0.2}, "Mo 4d": {"electrons_per_atom": 3.4, "centre_eV": -3.47, "lower_mark_eV": -4.2, "upper_mark_eV": -2.5}, "O 2p": {"electrons_per_atom": 4.6, "centre_eV": -2.0, "lower_mark_eV": -3.9, "upper_mark_eV": -0.4}}, "shares_within_0.3_eV_of_the_valence_band_top_percent": {"O 2p": 71, "Pu 5f": 25, "Mo 4d": 1, "the rest": 3}, "shares_within_0.3_eV_of_the_conduction_band_bottom_percent": {"Pu 5f": 87, "O 2p": 8, "Mo 4d": 3, "the rest": 2}, "shares_of_the_highest_filled_state_percent": {"O 2p": 56, "Pu 5f": 40, "Mo 4d": 1, "the rest": 3}, "shares_of_the_lowest_empty_state_percent": {"Pu 5f": 86, "O 2p": 8, "Mo 4d": 4, "the rest": 2}, "other_spins_edge_below_the_valence_band_top_eV": 0.22, "other_spins_edge_above_the_conduction_band_bottom_eV": 0.34, "top_and_bottom_have_opposite_spins": false}, "ground_state": {"method": "r²SCAN+U", "program": "dft", "energy_above_hull_meV_per_atom": 7, "magnetic_order": "ferromagnetic", "kind_of_order_is_decided_in_this_method": false}, "notes_on_the_results": {"notes": ["The remaining notes are on the crystal's structure and ground state.", "The ground state's moments on plutonium are the spins alone, without the orbital moments that spin–orbit coupling brings. The real moments on plutonium, and their order, may be quite different, or they may vanish.", "The magnetic order is undecided, since the lowest states are too close to rank with confidence.", "The electrons with a U may settle in several states, and this is the lowest that a search found in this cell."]}, "run_times": {"this_property": ["r²SCAN+U single point with density of states (15 atoms, 100 k-points, 968-point k-mesh for the density of states, spin-polarised): 2.5 min on 16 vCPUs (Intel Xeon)."]}}